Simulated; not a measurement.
{"formula": "Hf4CoNi3", "space_group": "Pmm2", "property": "Bader charges", "method": {"name": "r²SCAN, with Bader's analysis of the density", "program": "our DFT code", "known_error": "In our tests on over 100 crystals, our DFT code's and VASP's mean charges of an element differed by 0.01 e in the median, and by about 0.3 e at most, in perchlorates, where our DFT code's match a calculation with all the electrons."}, "notes": ["A Bader charge is not an oxidation state: in a salt it's usually smaller, and in an alloy it also counts how the atoms share the space.", "Our own script averages the atoms' charges, and gives any maximum of the density on a bond between two like atoms of a non-metal or metalloid to those atoms.", "Electrons between the atoms, as in an electride, count as an atom's unless the density has a maximum there.", "The values leave out spin–orbit coupling.", "The remaining notes are on the crystal's structure and ground state.", "r²SCAN puts the magnetic metals Cr, Fe and Co too low in energy beside many of their compounds, so one that has been made can seem unstable, most of all where that element is among its competing phases.", "r²SCAN can give a metal moments that are too large, or that the real one lacks, and can choose the wrong order."], "values": {"mean_charges_e": {"Hf": 1.45, "Co": -1.48, "Ni": -1.44}, "mean_basin_volumes_Å3": {"Hf": 14.3, "Co": 17.7, "Ni": 17.5}}, "structure": {"cell": {"a": 3.191, "b": 4.086, "c": 9.757}, "sites": [["Hf", "1a", 0, 0, 0], ["Hf", "1b", 0, 0.5, 0.2838], ["Hf", "1c", 0.5, 0, 0.5066], ["Hf", "1d", 0.5, 0.5, 0.7836], ["Co", "1a", 0, 0, 0.7299], ["Ni", "1b", 0, 0.5, 0.5574], ["Ni", "1c", 0.5, 0, 0.2267], ["Ni", "1d", 0.5, 0.5, 0.0624]], "relaxed_in": "r²SCAN", "starting_structure": "a calculated one from the Alexandria database"}, "ground_state": {"method": "r²SCAN", "program": "our DFT code", "energy_above_hull_meV_per_atom": 30, "magnetic_order": "antiferromagnetic"}, "run_times": {"this_property": ["Our DFT code, r²SCAN single point with Bader charges (16 atoms, 360 k-points, spin-polarised): 2.2 min on 16 vCPUs (AMD EPYC)."]}}